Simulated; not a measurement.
{"formula": "Cs2ZrF6", "space_group": "P-3m1", "property": "lattice thermal conductivity", "of": {"temperature_K": 300}, "method": {"name": "the phonons' Boltzmann equation with three-phonon, four-phonon and isotope scattering, and wave-like tunnelling between branches, on forces from r²SCAN", "program": "The DFT code, phono3py 4.13 and FourPhonon 1.3, with our own scripts for the force constants", "known_error": "In our tests near 300 K, some in PBEsol, crystals that were too anharmonic for this method or had imaginary modes came out at 0.3 to 4 times the measured value."}, "notes": ["Wavevectors q are in the reciprocal axes of the conventional cell.", "The remaining notes are on the crystal's structure and ground state.", "The gap of a halide in r²SCAN is typically 25 to 35% too narrow, by our tests."], "caution": "Some of these results are doubtful; see the notes after them.", "structure": {"cell": {"a": 6.4, "c": 4.977}, "sites": [["Cs", "2d", "1/3", "2/3", 0.3023], ["Zr", "1a", 0, 0, 0], ["F", "6i", 0.1521, 0.8479, 0.7771]], "relaxed_in": "r²SCAN", "starting_structure": "a measured one from the Crystallography Open Database"}, "values": {"conductivity_W_per_m_K": null}, "ground_state": {"method": "r²SCAN", "program": "dft", "energy_above_hull_meV_per_atom": 0, "magnetic_order": "none"}, "notes_on_the_results": {"notes": ["The conductivity isn't settled, since at 300 K the calculated widths of its phonons are on average 11.7% of their frequencies, and we trust this perturbation theory only up to 8%. Without four-phonon scattering, whose calculated rates are unsure once they are so high, the mean width would be 4.6%. The fitted force constants give no imaginary phonon.", "The solution itself came to 0.74 W/(m K), as a mean over directions. That and the figures below may be far off, and count as no values. In our tests, crystals that were too anharmonic mostly came out at 0.4 to 0.9 times their measured conductivities, but CuI at 4 times. The force constants were fitted to the forces in 100 randomly displaced supercells, with Born charges found by perturbation theory with r²SCAN.", "By direction, the solution came to 0.76 W/(m K) in the plane of a and b, and 0.70 along c.", "The heat capacity is 1.88 MJ/(m³ K). In displacements as large as classical thermal motion's, the cubic forces are 24% of the harmonic ones. The strongest bonds set that figure, which says little of a loosely held atom. Over all the modes, most of which carry little heat, the phonons' widths are on average 11.7% of their frequencies, and would be 4.6% without four-phonon scattering. Four-phonon collisions make 28% of the scattering of those that carry the heat.", "Half of the heat is carried by phonons below 41 cm⁻¹, and nine tenths below 197, in a spectrum that reaches 567 and whose widest gap runs from 245 to 452. Half is carried by free paths of over 4.2 nm, in modes that hold 2.2% of the heat capacity. Half is carried by phonons that are faster than 1.6 km/s, and half by those that live longer than 2.5 ps. These medians follow whichever modes still carry the heat, so more scattering can raise them.", "By frequency, in steps of 50 cm⁻¹ from zero, the shares of the heat are 63, 21, 2, 4, 3, 0, 0, 0, 0 and 2%, with 4% above 500. By branch, counted from the lowest at each wavevector, the first 6 carry 21, 22, 25, 3, 4 and 4%, and the other 21 together 20%.", "These are the 8 modes with the largest shares of the heat on this mesh of 1,053 wavevectors, each with its number of equivalent wavevectors, its frequency, speed and lifetime, and their joint share: branch 3 at q = (1/9, 0, 0), ×6, 21 cm⁻¹, 3.1 km/s, 12 ps, 5.5%; branch 1 at q = (1/9, 0, 0), ×6, 11 cm⁻¹, 1.6 km/s, 17 ps, 2.1%; branch 3 at q = (1/9, 0, 1/13), ×6, 25 cm⁻¹, 2.8 km/s, 5.8 ps, 1.9%; branch 3 at q = (0, 1/9, 1/13), ×6, 27 cm⁻¹, 3.1 km/s, 4.9 ps, 1.8%; branch 3 at q = (0, 0, 1/13), ×2, 14 cm⁻¹, 2.6 km/s, 19 ps, 1.7%; branch 3 at q = (1/9, 1/9, 1/13), ×12, 38 cm⁻¹, 2.8 km/s, 3.0 ps, 1.5%; branch 2 at q = (1/9, 0, 0), ×6, 12 cm⁻¹, 1.8 km/s, 9.7 ps, 1.5%; branch 1 at q = (1/9, 0, 1/13), ×6, 13 cm⁻¹, 1.7 km/s, 13 ps, 1.4%. The modes nearest Γ also stand for the longer waves that the mesh misses, so their shares, and those of the lowest frequencies, depend on the mesh. The four-phonon rates are sampled at random, so the lifetime and share of a mode that is scattered mostly that way can be far off.", "It would be 49% higher without four-phonon scattering, the same with one isotope of each element, and the same by relaxation times, which treat every collision as resisting the flow. Tunnelling between modes gives 27% of it, or 0.20 W/(m K), which is left out of the shares of the heat above. Our own correction for the longest sound waves, which phono3py's mesh samples poorly, gives 7% of the conductivity. In grains of 100 nm, whose walls scatter every phonon, it is 0.70 W/(m K), or 95% as much. That includes 0.20 W/(m K) of tunnelling, which was calculated again with the walls' scattering added to the modes' widths. Of the heat in those grains, tunnelling aside, half is carried below 42 cm⁻¹ and nine tenths below 203, and the lowest three branches carry 65%. With tunnelling, the conductivity within such a grain is 0.71 W/(m K) along a, 0.71 along b and 0.67 along c. Tunnelling isn't calculated again for the mean values without four-phonon scattering and with one isotope of each element, but is held at 0.20 W/(m K).", "By the fitted force constants, the lowest optical mode at Γ is 57 cm⁻¹, moving the atoms mostly along c, with 100% of its kinetic energy on Cs; and the lowest mode of the waves that double the cell, at M, is 40 cm⁻¹, moving the atoms mostly perpendicular to c, with 46% of its kinetic energy on Cs, 28% on F and 26% on Zr. A mode can be low because its atoms are heavy, so these shares needn't show which atom is held most loosely.", "At 300 K its phonons are strongly damped. Heat then also shifts their frequencies, which is left out, and can change the value by a third or more.", "A separate calculation of its harmonic spectrum, by frozen waves, found no imaginary mode at its own wavevectors.", "The remaining notes are on the crystal's structure and ground state.", "Learned potentials relaxed some other structures of this formula and put them higher, and DFT didn't calculate them, so one may still be lower."]}, "run_times": {"this_property": ["Drawing of randomly displaced supercells: 2 s on 4 vCPUs (AMD EPYC).", "r²SCAN single point, 102 runs: from 6 s (27 atoms, 4 k-points) to 21 s (45 atoms, 6 k-points) on 4 vCPUs (AMD EPYC), summing to 21 min.", "r²SCAN single point, 2 runs (45 atoms, 9 k-points): 8 to 11 s each on 16 vCPUs (AMD EPYC).", "r²SCAN DFPT permittivity and Born charges with their ground state (9 atoms, 60 k-points, further k-points of its own for the field's response): 12 s on 4 vCPUs (AMD EPYC).", "phono3py and FourPhonon, phonon Boltzmann transport with three-phonon scattering and randomly sampled four-phonon processes, after a fit of force constants to given forces (9 atoms, 1,053 three-phonon q-points): 3.1 min on 16 vCPUs (Intel Xeon).", "Together these used 2.3 vCPU-hours."]}}